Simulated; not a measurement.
{"formula": "Y2NiCoO6", "space_group": "R-3", "property": "magnetic ground state among collinear orders", "method": {"name": "r²SCAN+U (U = 2.4 eV on Ni and 2.3 eV on Co)", "program": "dft", "known_error": "On oxides and halides with a U in our tests, it told rightly whether a magnet has a net moment or is an antiferromagnet in 158 of 184, missed measured ordered moments by 0.3 μB on average, and gave an order to 10 of 11 that really have none. Its competing phases and elements may have used any of our builds. Put on one zero, their energies agreed within 0.13 meV per atom in nine of ten, but about one magnetic run in fifty ended in another state."}, "notes": ["The moments are spins alone, and a site's is that within a sphere whose radius is about 0.4 of its atom's shortest bond.", "In our tests on oxides, the gap in r²SCAN with a U missed measured ones by 0.5 eV on average, and was about as often too wide as too narrow."], "caution": "Some of these results are doubtful; see the notes after them.", "values": {"magnetic_order": "ferromagnetic", "kind_of_order_is_decided_in_this_method": true, "net_moment_μB_per_formula_unit": 3.0, "magnetisation_T": 0.33, "site_moments_μB": {"Ni": 1.55, "Co": 1.33}, "list_of_orders": [{"order": "parallel spins", "energy_meV_per_magnetic_atom": 0}, {"order": "spins opposed in 1/6 of the Co–Ni pairs at 3.76 Å, 1/3 of the Ni–Ni pairs at 5.22 Å and 1/3 of the Co–Co pairs at 5.22 Å", "energy_meV_per_magnetic_atom": 19.8}, {"order": "spins opposed in 1/3 of the Co–Ni pairs at 3.76 Å, 2/3 of the Ni–Ni pairs at 5.22 Å and 2/3 of the Co–Co pairs at 5.22 Å", "energy_meV_per_magnetic_atom": 42}, {"order": "Co opposed to Ni (spins opposed in all of the Co–Ni pairs at 3.76 Å, none of the Ni–Ni pairs at 5.22 Å and none of the Co–Co pairs at 5.22 Å) (0.7 μB on Co)", "energy_meV_per_magnetic_atom": 102}]}, "structure": {"cell": {"a": 5.409, "c": 12.546}, "sites": [["Y", "6c", 0, 0, 0.2544], ["Ni", "3a", 0, 0, 0], ["Co", "3b", 0, 0, 0.5], ["O", "18f", 0.0165, 0.4194, 0.2505]], "relaxed_in": "r²SCAN+U (U = 2.4 eV on Ni and 2.3 eV on Co)", "starting_structure": "a guess, made by putting other elements into another crystal's structure, and relaxing or resizing it with learned potentials"}, "ground_state": {"method": "r²SCAN+U", "program": "dft", "energy_above_hull_meV_per_atom": 49}, "notes_on_the_results": {"notes": ["By their coarse meshes of k-points, the list's energies can be several meV off.", "The crystal lies 49 meV per atom above another structure of this formula, one built by analogy with a form of Sm₂NiCoO₆, in space group P2_1/c.", "The pairs that O bridges at over 140° are Co–O–Ni at 3.76 Å (151°).", "This is the lowest state found from 14 collinear starts. The list's distances and energies, per Ni or Co atom, are from rougher runs with fewer k-points, on the structure relaxed from parallel spins. With the two compared states relaxed and with the full k-points, the best other state of short period (spins opposed in 1/3 of the Co–Ni pairs at 3.76 Å, 2/3 of Ni–Ni at 5.22 Å and 2/3 of Co–Co at 5.22 Å) lies 39 meV per Ni or Co atom higher. An order that turns over less often, as with two layers up and two down, or unevenly, as with one spin in four, lies closer to parallel spins, at +18.7 meV per Ni or Co atom with the full k-points, but isn't counted as the best other state. The list leaves out further states, from +56 up.", "The electrons with a U may settle in several states, and this is the lowest that a search found in this cell."]}}